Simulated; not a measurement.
{"formula": "NaMgSb", "space_group": "P4/nmm", "property": "effective masses", "method": {"name": "r²SCAN+rVV10 without spin–orbit coupling or phonons, as the bare bands' conductivity masses, averaged over each edge's carriers at 300 K", "program": "The DFT code and BoltzTraP2 26.3.1", "known_error": "In our tests against HSE06 with spin–orbit coupling, r²SCAN's mean masses were 8% off for the electrons of 12 semiconductors and 13% off for the holes of nine, which were mostly too light."}, "notes": ["A carrier's mass is the harmonic mean over directions.", "The distance to the next band is the least at one k-point, among the states within 0.1 eV of the edge.", "Spin–orbit coupling on its heavy atoms can change the masses markedly.", "Coordinates of k are in the reciprocal axes of the conventional cell.", "The remaining notes are on the crystal's structure and ground state.", "The gap in r²SCAN+rVV10 is typically 20 to 30% too narrow, by our tests.", "With spin–orbit coupling a gap in r²SCAN+rVV10 is usually too narrow, so it needn't be nearer the real one than the gap without."], "caution": "Some of these results are doubtful; see the notes after them.", "structure": {"origin_choice": 2, "cell": {"a": 4.624, "c": 7.598}, "sites": [["Na", "2c", 0.25, 0.25, 0.3586], ["Mg", "2a", 0.75, 0.25, 0], ["Sb", "2c", 0.25, 0.25, 0.7736]], "relaxed_in": "r²SCAN+rVV10", "starting_structure": "a measured one from the Crystallography Open Database"}, "values": {"electron_mass_mₑ": 0.45, "electron_masses_by_direction_mₑ": {"in the ab plane": 0.43, "along c": 0.49}, "electron_density_of_states_mass_mₑ": 1.1, "effective_density_of_conduction_states_at_300_K_per_cm3": 2.9e+19, "conduction_bottom_at": "near k = (0.44, 0.44, 0)", "distance_to_the_next_conduction_band_eV": 0.0, "hole_mass_mₑ": 0.47, "hole_masses_by_direction_mₑ": {"in the ab plane": 0.35, "along c": 1.7}, "hole_density_of_states_mass_mₑ": 2.6, "effective_density_of_valence_states_at_300_K_per_cm3": 1.1e+20, "valence_top_at": "near k = (0.17, 0, 0)", "distance_to_the_next_valence_band_eV": 0.0}, "ground_state": {"method": "r²SCAN+rVV10", "program": "dft", "energy_above_hull_meV_per_atom": 0, "magnetic_order": "none"}, "notes_on_the_results": {"notes": ["With spin–orbit coupling the valence top is at Γ, so the holes' masses may differ from these.", "A check of the slopes at some points suggests that the interpolation makes the electrons about 8% too heavy."]}, "run_times": {"this_property": ["r²SCAN+rVV10 single point with band energies, 2 runs (6 atoms, 75 k-points): 4 s (bands at 2 k-points) and 7 s (bands at 50 k-points) on 4 vCPUs (AMD EPYC).", "r²SCAN+rVV10 single point with band energies, 5 runs (6 atoms, 75 k-points): from 5 s (bands at 230 k-points) to 7 s (bands at 248 k-points) on 16 vCPUs (AMD EPYC), summing to 29 s.", "BoltzTraP2, band interpolation and Boltzmann transport (6 atoms, 5 bands, 743 irreducible k-points): 32 s on 4 vCPUs (AMD EPYC).", "Together these used 11 vCPU-minutes."]}}